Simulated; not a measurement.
{"formula": "FrCaI3", "space_group": "P6_3/mmc", "property": "relaxed structure and formation energy", "method": {"name": "r²SCAN+rVV10", "program": "our DFT code", "known_error": "On compounds with a large volume per atom in our tests, it missed measured formation enthalpies by 0.06 eV per atom and volumes by 1.7% on average."}, "notes": ["A learned potential took the relaxation's first steps, and DFT finished it. No distortion of lower symmetry was looked for, except any that an order of spins or orbitals brings, so the crystal may be unstable against one.", "The values with spin–orbit coupling rest on a further run, with no atom moved. All the others leave it out. In our tests on six compounds, our DFT code and VASP differed by 0.01 eV per atom on average in the coupling's effect on the formation energy.", "The hull is built from a list of measured and predicted phases of these elements, in the same method. Most of those were relaxed by a learned potential and then loosely by DFT, which in a few left the potential's cell as it was.", "The formation energy is relative to bcc Fr (a calculated form, as the solid has never been made), fcc Ca and solid I₂.", "Nearly all the compounds of Fr from which the hull is built are copies of like elements' compounds, so a missing competing phase is likelier than usual.", "Francium has no stable isotope, so this crystal is radioactive.", "The gap of a halide in r²SCAN+rVV10 is typically 25 to 35% too narrow, by our tests.", "With spin–orbit coupling a gap in r²SCAN+rVV10 is usually too narrow, so it needn't be nearer the real one than the gap without."], "values": {"formation_energy_eV_per_atom": -1.823, "energy_above_hull_meV_per_atom": 9, "band_gap_eV": 3.7, "gap_is_direct": true, "least_direct_gap_eV": 3.7, "density_g_per_cm3": 4.72, "volume_Å3_per_atom": 45.29, "magnetic_order": "none", "formation_energy_with_spin_orbit_eV_per_atom": -1.806, "band_gap_with_spin_orbit_eV": 3.44, "least_direct_gap_with_spin_orbit_eV": 3.44, "dimensions_of_bonding": 3, "is_polar": false, "nearest_neighbours_Å": {"Ca–I": 3.1, "Fr–I": 4.2}, "neighbours": {"Fr": "12 I (6 at 4.20 and 6 at 4.40 Å) [FrI₁₂ anticuboctahedron]", "Ca": "6 I at 3.10 Å [CaI₆ octahedron]", "I": "2 Ca at 3.10 Å (73° apart) and 4 Fr (2 at 4.20 and 2 at 4.40 Å)"}, "shortest_distances_of_other_pairs_Å": {"Ca–Ca": 3.71}, "lowest_mixture_of_other_formulas": [{"formula": "Fr4Ca3I10", "space_group": "I4/mmm", "share_of_atoms": 0.85, "formation_energy_eV_per_atom": -1.808, "structure_is_by_analogy": true}, {"formula": "CaI2", "space_group": "P-3m1", "share_of_atoms": 0.15, "formation_energy_eV_per_atom": -1.849, "structure_is_from": "the Materials Project"}], "energy_above_that_mixture_meV_per_atom": -8}, "structure": {"cell": {"a": 8.396, "c": 7.419}, "sites": [["Fr", "2c", "1/3", "2/3", 0.25], ["Ca", "2a", 0, 0, 0], ["I", "6h", 0.8292, 0.6584, 0.25]], "relaxed_in": "r²SCAN+rVV10", "before_relaxation": {"source": "a guess, made by putting other elements into another crystal's structure, with its cell estimated from like compounds, by learned potentials and a fit to DFT's volumes", "space_group": "P6_3/mmc", "cell": {"a": 8.544, "c": 7.612}, "sites": [["Fr", "2c", "1/3", "2/3", 0.25], ["Ca", "2a", 0, 0, 0], ["I", "6h", 0.8308, 0.6616, 0.25]]}}, "notes_on_the_results": {"notes": ["Through its 6 I, Ca shares faces with 2 Ca. That count leaves out Fr.", "The crystal lies 9 meV per atom above another structure of this formula, one built by analogy with a form of CsCaI₃, in space group Pnma. That structure has a formation energy of −1.832 eV per atom and 45.0 Å³ per atom, and is listed with 20 atoms in its primitive cell. On its own mesh of k-points, that structure's gap is 4.0 eV in r²SCAN+rVV10.", "The relaxed crystal is itself among the listed phases, one built by analogy with a form of CsMgI₃.", "No moments survive from a start with parallel spins.", "The band gap is direct, at Γ."]}, "run_times": {"relaxation_and_ground_state": ["The learned potential PET-MAD, first guess at the structure, which DFT may not use (10 atoms): 14 s on 4 vCPUs (AMD EPYC).", "Our DFT code, r²SCAN+rVV10 single point, 2 runs (10 atoms, 3×3×3 k-mesh): 44 s and 1.7 min (spin-polarised) on 4 vCPUs (Intel Xeon).", "Our DFT code, r²SCAN+rVV10 relaxation (10 atoms, 3×3×3 k-mesh, 9 steps): 5.3 min on 4 vCPUs (Intel Xeon).", "Our DFT code, r²SCAN+rVV10 relaxation (10 atoms, 5×5×5 k-mesh, 2 steps): 38 s on 16 vCPUs (Intel Xeon).", "Our DFT code, r²SCAN+rVV10 single point with band energies (10 atoms, 3×3×3 k-mesh, bands at 40 k-points): 19 s on 16 vCPUs (Intel Xeon).", "Our DFT code, r²SCAN+rVV10 single point with band energies (10 atoms, 3×3×3 k-mesh, bands at 3 k-points): 38 s on 4 vCPUs (Intel Xeon).", "Our DFT code, r²SCAN+rVV10+SOC single point with band energies, 2 runs (10 atoms, 3×3×3 k-mesh): 2.2 min (bands at 10 k-points) and 5.3 min (with a search for the band edges over many further k-points) on 16 vCPUs (Intel Xeon).", "Together these used 2.8 vCPU-hours."]}}